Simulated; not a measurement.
{"formula": "LiRhO2", "space_group": "R-3m", "property": "band gap", "method": {"name": "HSE06, without phonons or spin–orbit coupling, but for the values that name the coupling", "program": "dft"}, "notes": ["If this gap lies between the filled and the empty d levels of Rh, excitations within that shell can absorb light far below it.", "HSE06's band edges were sought on its k-mesh, at points where the ground state's bands lie at or near their edges, and where its own levels pointed to a narrower gap. So a place that symmetry doesn't fix is usually taken from those bands, and is only rough.", "Coordinates of k are in the reciprocal axes of the conventional cell."], "structure": {"cell": {"a": 3.04, "c": 14.09}, "sites": [["Li", "3a", 0, 0, 0], ["Rh", "3b", 0, 0, 0.5], ["O", "6c", 0, 0, 0.2434]], "relaxed_in": "r²SCAN", "starting_structure": "a calculated one from the Materials Project"}, "values": {"band_gap_eV": 3.36, "gap_type": "indirect, but nearly direct", "valence_top_at": "near k = (0.22, 0, 1.01)", "conduction_bottom_at": "near k = (0.28, 0, 1.1)", "least_direct_gap_eV": 3.39, "least_direct_gap_at": "near k = (0.25, 0, 1)", "band_gap_with_spin_orbit_eV": 3.36}, "ground_state": {"method": "r²SCAN", "program": "dft", "energy_above_hull_meV_per_atom": 0, "band_gap_eV": 1.85, "magnetic_order": "none"}, "notes_on_the_results": {"notes": ["At their nearest, the two edges' k-points lie 0.14 Å⁻¹ apart.", "Spin–orbit coupling doesn't change the gap in r²SCAN on this structure, and so is taken not to change HSE06's."], "on_the_method": {"known_error": "In our tests on 13 compounds of Ru, Rh or Os without moments, to which it gave under 2.3 eV, HSE06's gap was always wider than the measured one, by 0.35 eV on average."}}, "run_times": {"this_property": ["HSE06 single point with band energies (4 atoms, 256 k-points, bands at 4 k-points): 9 s on 16 vCPUs (AMD EPYC).", "r²SCAN+SOC single point with band energies (4 atoms, 256 k-points, with a search for the band edges over many further k-points): 6 s on 4 vCPUs (AMD EPYC).", "Together these used 2.8 vCPU-minutes.", "Of these, the runs added for a study of the band edges with spin–orbit coupling (methods run: r²SCAN+SOC) used 24 vCPU-seconds.", "A calculation may also rest on runs that weren't added for it."]}}